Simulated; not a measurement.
{"formula": "Cs2AgYCl6", "space_group": "Fm-3m", "property": "band gap", "method": {"name": "HSE06, without phonons or spin–orbit coupling, but for the values that name the coupling", "program": "dft"}, "values": {"band_gap_eV": 5.41, "gap_type": "indirect", "valence_top_at": "L", "conduction_bottom_at": "Γ", "least_direct_gap_eV": 5.71, "least_direct_gap_at": "L", "band_gap_with_spin_orbit_eV": 5.37}, "structure": {"cell": {"a": 10.626}, "sites": [["Cs", "8c", 0.25, 0.25, 0.25], ["Ag", "4a", 0, 0, 0], ["Y", "4b", 0.5, 0.5, 0.5], ["Cl", "24e", 0.2537, 0, 0]], "relaxed_in": "r²SCAN+rVV10", "starting_structure": "a calculated one from the Materials Project"}, "ground_state": {"method": "r²SCAN+rVV10", "program": "dft", "energy_above_hull_meV_per_atom": 0, "band_gap_eV": 4.45, "magnetic_order": "none"}, "notes_on_the_results": {"notes": ["The gap with spin–orbit coupling is HSE06's, less the 0.04 eV that the coupling takes from the gap in r²SCAN on this structure."], "on_the_method": {"known_error": "In our tests on ten ionic halides to which it gave 4 to 6 eV, HSE06 was 1.1 to 2.6 eV narrower than the measured band gap."}}, "run_times": {"this_property": ["HSE06 single point with band energies (10 atoms, 16 k-points, bands at 2 k-points): 5 s on 16 vCPUs (AMD EPYC).", "r²SCAN single point, 2 runs (10 atoms): 5 s (3×3×3 k-mesh) and 13 s (5×5×5 k-mesh) on 4 vCPUs.", "r²SCAN single point with band energies, 2 runs (10 atoms, 3×3×3 k-mesh): 4 s (bands at 6 k-points) and 13 s (bands at 21 k-points) on 4 vCPUs.", "r²SCAN+SOC single point with band energies (10 atoms, 3×3×3 k-mesh, with a search for the band edges over many further k-points): 9 s on 16 vCPUs (Intel Xeon).", "Together these used 6.1 vCPU-minutes.", "Of these, the runs added for a study of the band edges with spin–orbit coupling (methods run: r²SCAN, r²SCAN+SOC) used 4.7 vCPU-minutes.", "A calculation may also rest on runs that weren't added for it."]}}